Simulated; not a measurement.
{"formula": "TcAlSi", "space_group": "P4/nmm", "property": "band gap", "method": {"name": "HSE06, without phonons or spin–orbit coupling, but for the values that name the coupling", "program": "dft", "known_error": "In our tests on 150 semiconductors to which it gave 1 to 4 eV, HSE06 missed the measured gap by 0.3 eV on average, and was up to about 1 eV too narrow in ionic ones."}, "notes": ["HSE06's band edges were sought on its k-mesh, at points where the ground state's bands lie at or near their edges, and where its own levels pointed to a narrower gap. So a place that symmetry doesn't fix is usually taken from those bands, and is only rough.", "Coordinates of k are in the reciprocal axes of the conventional cell."], "structure": {"origin_choice": 2, "cell": {"a": 3.148, "c": 8.102}, "sites": [["Tc", "2c", 0.25, 0.25, 0.2297], ["Al", "2c", 0.25, 0.25, 0.5922], ["Si", "2c", 0.25, 0.25, 0.9155]], "relaxed_in": "r²SCAN", "starting_structure": "a calculated one from the Open Quantum Materials Database"}, "values": {"band_gap_eV": 1.37, "gap_type": "indirect", "valence_top_at": "Γ", "conduction_bottom_at": "near k = (0.25, 0.25, 0)", "least_direct_gap_eV": 1.65, "least_direct_gap_at": "near k = (0.23, 0.23, 0)", "band_gap_with_spin_orbit_eV": 1.36}, "ground_state": {"method": "r²SCAN", "program": "dft", "energy_above_hull_meV_per_atom": 0, "band_gap_eV": 0.74, "magnetic_order": "none"}, "notes_on_the_results": {"notes": ["The gap with spin–orbit coupling is HSE06's, less the 0.01 eV that the coupling takes from the gap in r²SCAN on this structure."]}, "run_times": {"this_property": ["HSE06 single point with band energies (6 atoms, 216 k-points, bands at 8 k-points): 13 s on 16 vCPUs (Intel Xeon).", "r²SCAN+SOC single point with band energies (6 atoms, 196 k-points, with a search for the band edges over many further k-points): 5 s on 16 vCPUs (Intel Xeon).", "Together these used 4.8 vCPU-minutes.", "Of these, the runs added for a study of the band edges with spin–orbit coupling (methods run: r²SCAN+SOC) used 80 vCPU-seconds.", "A calculation may also rest on runs that weren't added for it."]}}